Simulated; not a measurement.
{"formula": "TaAuAl2", "space_group": "P4/mmm", "property": "orbital make-up of the electronic states", "method": {"name": "r²SCAN, with Löwdin's projections of the states", "program": "our DFT code", "known_error": "In our tests on 61 crystals, our DFT code and VASP agreed within 0.05 eV on a centre and 1 point on a share nine times in ten, but another choice of orbitals often changes a share by 10 to 60% of itself, and typically moves a centre by 0.1 eV, or by 0.3 for an early metal's d and 0.7 for a metal's p."}, "notes": ["Our DFT code projects the states on free atoms' orbitals, made orthogonal by Löwdin's method, and our own script averages over energy, so counts and shares are approximate.", "A shell's centre is the mean energy of the middle 80% of its filled states, over all its element's atoms, and its marks are the means around their 10% and 90% points. Its count includes its share of the bonds, so a formally empty shell has one too.", "Energies are from the Fermi level, and states are counted down to −12 eV, or −17 for Ta 5d and Al 3p. A shell may have gaps between its marks, so its centre is a mean and needn't be a level. Weight in a distant band can pull a mark far out, and the centre too.", "Densities of states are of both spins, and are converged to about 5%, except beside narrow peaks and in dips. Those at the Fermi level are averaged over about 0.1 eV, so beside a steep edge they take in its tail.", "The rest of the states lies in shells that aren't named, such as most elements' outer s, or in no orbital, as between the atoms. Most metals' empty p shells aren't projected on, so their neighbours' counts and shares take in part of that weight.", "These states are calculated without spin–orbit coupling, which would split Au 5d and Ta 5d."], "structure": {"cell": {"a": 4.122, "c": 3.77}, "sites": [["Ta", "1a", 0, 0, 0], ["Au", "1c", 0.5, 0.5, 0], ["Al", "2e", 0, 0.5, 0.5]], "relaxed_in": "r²SCAN", "starting_structure": "a calculated one from the Alexandria database"}, "values": {"filled_shells": {"Ta 5d": {"electrons_per_atom": 4.5, "centre_eV": -2.55, "lower_mark_eV": -6.7, "upper_mark_eV": -0.5}, "Au 5d": {"electrons_per_atom": 9.5, "centre_eV": -5.93, "lower_mark_eV": -7.2, "upper_mark_eV": -3.5}, "Al 3p": {"electrons_per_atom": 2.2, "centre_eV": -4.38, "lower_mark_eV": -8.4, "upper_mark_eV": -1.3}}, "states_at_the_fermi_level_per_eV_per_atom": 0.32, "mean_states_per_eV_per_atom_in_ranges_from_the_fermi_level": {"−1.5 to 0 eV": 0.39, "−0.3 to 0 eV": 0.37, "0 to 0.3 eV": 0.2, "0 to 1.5 eV": 0.47}, "shares_at_the_fermi_level_percent": {"Ta 5d": 67, "Al 3p": 17, "Au 5d": 7, "the rest": 9}, "states_at_the_fermi_level_per_eV_per_atom_of_its_element": {"Ta 5d": 0.85, "Au 5d": 0.092, "Al 3p": 0.11}}, "ground_state": {"method": "r²SCAN", "program": "our DFT code", "energy_above_hull_meV_per_atom": 99, "magnetic_order": "none"}, "notes_on_the_results": {"notes": ["Within 1.5 eV of the Fermi level the density of states, per eV and atom and averaged over about 0.1 eV, is highest (0.77) at +0.70 eV. Within 1.5 eV of the Fermi level it is lowest (0.17) at +0.20 eV."]}, "run_times": {"this_property": ["Our DFT code, r²SCAN single point with density of states (4 atoms, 810 k-points, 4,352-point k-mesh for the density of states): 18 s on 4 vCPUs (Intel Xeon)."]}}